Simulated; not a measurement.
{"formula": "C16H12Br2N2", "space_group": "Cc", "property": "orbital make-up of the electronic states", "method": {"name": "r²SCAN+rVV10, with Löwdin's projections of the states", "program": "our DFT code", "known_error": "In our tests on 61 crystals, our DFT code and VASP agreed within 0.05 eV on a centre and 1 point on a share nine times in ten, but another choice of orbitals often changes a share by 10 to 60% of itself, and typically moves a centre by 0.1 eV, or by 0.3 for an early metal's d and 0.7 for a metal's p."}, "notes": ["Our DFT code projects the states on free atoms' orbitals, made orthogonal by Löwdin's method, and our own script averages over energy, so counts and shares are approximate.", "A shell's centre is the mean energy of the middle 80% of its filled states, over all its element's atoms, and its marks are the means around their 10% and 90% points. Its count includes its share of the bonds, so a formally empty shell has one too.", "What a shell has below the lowest energy that is counted, as in the 2s bands of N, O and F, is left out, so its count can be short.", "Energies are from the valence-band top, and states are counted down to −12 eV. A shell may have gaps between its marks, so its centre is a mean and needn't be a level. Weight in a distant band can pull a mark far out, and the centre too.", "The shares of the highest filled and the lowest empty state are means over any states that are degenerate with them. Those within 0.3 eV can differ, since a flatter band nearby can outweigh that state.", "The rest of the states lies in shells that aren't named, such as most elements' outer s, or in no orbital, as between the atoms.", "These states are calculated without spin–orbit coupling, which would split Br 4p."], "caution": "The crystal's structure or ground state is in some doubt; see the notes after the results.", "structure": {"cell": {"a": 11.433, "b": 20.116, "c": 6.78, "beta": 117.42}, "sites": [["C", "4a", 0, 0.0088, 0], ["C", "4a", 0.0145, 0.0784, 0.9877], ["C", "4a", 0.1408, 0.102, 0.0619], ["C", "4a", 0.188, 0.2881, 0.2399], ["C", "4a", 0.2008, 0.335, 0.3991], ["C", "4a", 0.2195, 0.0116, 0.6208], ["C", "4a", 0.2474, 0.0578, 0.1309], ["C", "4a", 0.2783, 0.2851, 0.1565], ["C", "4a", 0.307, 0.3788, 0.4761], ["C", "4a", 0.3262, 0.0557, 0.6717], ["C", "4a", 0.3771, 0.081, 0.2016], ["C", "4a", 0.3843, 0.3301, 0.2291], ["C", "4a", 0.4001, 0.3765, 0.3981], ["C", "4a", 0.4516, 0.0334, 0.7326], ["C", "4a", 0.4557, 0.2838, 0.9672], ["C", "4a", 0.4753, 0.0354, 0.2504], ["H", "4a", 0.0243, 0.1288, 0.6539], ["H", "4a", 0.0312, 0.4321, 0.2661], ["H", "4a", 0.0282, 0.2036, 0.4114], ["H", "4a", 0.1049, 0.2541, 0.1761], ["H", "4a", 0.1307, 0.337, 0.4652], ["H", "4a", 0.1595, 0.1548, 0.0638], ["H", "4a", 0.2636, 0.2498, 0.0264], ["H", "4a", 0.3202, 0.4148, 0.6041], ["H", "4a", 0.358, 0.2851, 0.8222], ["H", "4a", 0.3963, 0.1339, 0.2138], ["H", "4a", 0.4021, 0.4889, 0.9524], ["H", "4a", 0.4742, 0.233, 0.0322], ["N", "4a", 0.0965, 0.0347, 0.5625], ["N", "4a", 0.4682, 0.3305, 0.1365], ["Br", "4a", 0.1498, 0.4345, 0.8449], ["Br", "4a", 0.2957, 0.1484, 0.6459]], "relaxed_in": "r²SCAN+rVV10", "starting_structure": "a measured one from the Crystallography Open Database"}, "values": {"filled_shells": {"C 2p": {"electrons_per_atom": 2.7, "centre_eV": -5.56, "lower_mark_eV": -9.5, "upper_mark_eV": -1.9}, "H 1s": {"electrons_per_atom": 0.6, "centre_eV": -6.33, "lower_mark_eV": -9.8, "upper_mark_eV": -3.7}, "N 2p": {"electrons_per_atom": 3.5, "centre_eV": -4.86, "lower_mark_eV": -9.3, "upper_mark_eV": -0.8}, "Br 4p": {"electrons_per_atom": 5.0, "centre_eV": -3.4, "lower_mark_eV": -6.5, "upper_mark_eV": -1.9}}, "shares_within_0.3_eV_of_the_valence_band_top_percent": {"C 2p": 55, "N 2p": 37, "H 1s": 5, "Br 4p": 1, "the rest": 2}, "shares_within_0.3_eV_of_the_conduction_band_bottom_percent": {"C 2p": 77, "N 2p": 15, "Br 4p": 3, "the rest": 4}, "shares_of_the_highest_filled_state_percent": {"C 2p": 55, "N 2p": 38, "H 1s": 5, "Br 4p": 1, "the rest": 2}, "shares_of_the_lowest_empty_state_percent": {"C 2p": 76, "N 2p": 16, "Br 4p": 3, "the rest": 5}}, "ground_state": {"method": "r²SCAN+rVV10", "program": "our DFT code", "energy_above_hull_meV_per_atom": 282, "magnetic_order": "none"}, "notes_on_the_results": {"notes": ["The remaining notes are on the crystal's structure and ground state.", "In our tests on crystals of molecules, so narrow a gap in r²SCAN+rVV10 was typically 25 to 40% narrower than HSE06's, which may itself be too narrow."]}, "run_times": {"this_property": ["Our DFT code, r²SCAN+rVV10 single point with density of states (64 atoms, 4×4×4 k-mesh, 9×9×9 k-mesh for the density of states): 15 min on 16 vCPUs (Intel Xeon)."]}}